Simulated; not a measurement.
{"formula": "Y4PS", "space_group": "C2/m", "property": "one free layer's structure and bands, and the energy to peel it off the crystal", "method": {"name": "r²SCAN+rVV10", "program": "dft", "known_error": "Layers with moments or a Hubbard U are all but untested against measurement, and in our tests of r²SCAN+rVV10 on others its exfoliation energies lay within the wide scatter of measurements for three crystals and 35% under the one measurement for a fourth, and of gapless layers only graphene has been compared, whose work function it put 0.3 eV too low."}, "notes": ["The layer's values leave out spin–orbit coupling.", "The free layer keeps the order of spins that it has within the crystal, and no other was tried.", "r²SCAN can give a metal moments that the real one lacks, so the layer's may be false, and so may the bands that it has with them.", "The layer was relaxed with about 14 Å of vacuum between its images, keeping its symmetry, and wasn't tested for distortions or unstable vibrations. Its cell is converged to about 0.3% by its stress, with any steps made between relaxations in fixed cells.", "The space group and the ground state are the bulk crystal's, as are the sizes of the errors in the later notes, though their warnings about the method hold for the layer too."], "caution": "Some of these results are doubtful; see the notes after them.", "structure": {"free_layer": {"layer_group_in_its_standard_setting": "p2/m11", "cell": {"a": 3.82, "b": 6.604, "gamma": 90.0}, "columns": ["element", "x", "y", "height_Å", "moment_within_its_sphere_μB"], "atoms": [["Y", 0.5, 0.667, -1.565, 0.2], ["Y", 0.0, 0.166, -1.556, 0.23], ["Y", 0.0, 0.834, 1.556, -0.23], ["Y", 0.5, 0.333, 1.565, -0.2], ["P", 0.0, 0.5, 0.0, 0.0], ["S", 0.5, 0.0, 0.0, 0.0]], "relaxed_in": "r²SCAN+rVV10"}, "bulk_crystal": {"cell": {"a": 14.178, "b": 3.846, "c": 6.653, "beta": 118.02}, "sites": [["Y", "4i", 0.1286, 0, 0.4603], ["Y", "4i", 0.3711, 0, 0.0359], ["P", "2a", 0, 0, 0], ["S", "2d", 0, 0.5, 0.5]], "relaxed_in": "r²SCAN+rVV10", "starting_structure": "a calculated one from the Alexandria database"}}, "values": {"exfoliation_energy_meV_per_Å2": 130.9, "exfoliation_energy_meV_per_atom": 558, "layer_band_gap_eV": 0.0, "layer_states_at_fermi_level_per_eV_per_atom": 0.7, "layer_work_function_eV": 3.42, "layer_magnetic_order": "antiferromagnetic", "layer_thickness_between_outermost_nuclei_Å": 3.13, "layer_strain_when_freed_percent": -0.7, "layer_spacing_in_the_crystal_Å": 6.26, "shortest_contact_between_layers_Å": 3.76}, "ground_state": {"method": "r²SCAN+rVV10", "program": "dft", "energy_above_hull_meV_per_atom": 67, "magnetic_order": "antiferromagnetic"}, "notes_on_the_results": {"notes": ["The shortest contact between the crystal's layers is Y–Y, which may be partly a chemical bond, unlike those in the van der Waals crystals of our tests.", "The remaining notes are on the crystal's structure and ground state.", "Only some starts reach its moments, and DFT often gives such a metal moments that the real one lacks, so this one's may not be real."]}, "run_times": {"this_property": ["r²SCAN+rVV10 single point, 9 runs (6 atoms, spin-polarised): from 18 s (135 k-points, cell with vacuum) to 2.8 min (1,485 k-points) on 16 vCPUs (AMD EPYC), summing to 13 min.", "r²SCAN+rVV10 relaxation in a fixed cell, 4 runs (6 atoms, 135 k-points, spin-polarised, cell with vacuum): from 22 s to 28 s (both of those: 4 steps) on 16 vCPUs (AMD EPYC), summing to 1.7 min.", "r²SCAN+rVV10 single point with band energies (6 atoms, 135 k-points, bands at 162 k-points, spin-polarised, cell with vacuum): 30 s on 16 vCPUs (AMD EPYC).", "Together these used 3.9 vCPU-hours."]}}